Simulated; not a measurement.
{"formula": "Au2S", "space_group": "P4/nmm", "property": "optical response and colour of a metal", "method": {"name": "r²SCAN+rVV10", "program": "dft", "known_error": "In our tests on 21 metals, its reflectance near 633 nm missed the measured one by 4 percentage points in the median, but by 19 to 28 in copper, TiN and AuAl₂, and in an earlier test by 38 in VN."}, "notes": ["The spectrum is that of independent particles, without local fields or spin–orbit coupling. The free electrons' damping isn't calculated, but taken as 0.1 eV. The transitions between bands are smeared by 0.1 eV, and their lifetimes, which would smooth peaks and dips, are left out.", "A reflectance is a flat surface's at normal incidence, and the colour is that of its mirror reflection in daylight. They and ε are means over polarisations. The film is free-standing and has that mean ε, and the sunlight is AM1.5G. The sphere is far smaller than the wavelength, and a value for a range is a mean over photon energy. The dip is the lowest clear local minimum from 390 to 750 nm, and its place is only rough.", "r²SCAN+rVV10 puts the filled d bands of Au too high, so any transitions from them begin too low, in a true metal by some tenths of an eV. Local fields would change ε most for light polarised perpendicular to its layers."], "caution": "Some of these results are doubtful; see the notes after them.", "values": {"unscreened_plasma_energy_of_free_electrons_eV": null, "polarisation_of_plasmon_and_onset": "none, as they are those of the mean ε", "lowest_plasmon_eV": null, "interband_onset_eV": 0.63, "reflectance_percent": {"450 nm": 33, "550 nm": 32, "633 nm": 35, "650 nm": 36}, "permittivity_at_633_nm": {"ε1": 8.8, "ε2": 7.8}, "dip_in_reflectance": {"wavelength_nm": 510, "reflectance_percent": 31}, "interband_ε2": {"0.5 eV": 0.06, "0.75 eV": 2.9, "1 eV": 4.6, "1.25 eV": 6.8, "1.5 eV": 5.9, "2 eV": 7.3, "3 eV": 8.2, "5 eV": 9.9}, "colour_CIELAB": {"L*": 63, "a*": 4, "b*": -1, "C*": 4}, "sunlight_absorbed_by_an_opaque_piece_percent": 66, "daylight_through_a_10_nm_film_percent": 50, "width_of_hyperbolic_range_eV": 0.0, "absorption_of_a_small_sphere_in_water_um2_per_um3": {"400 to 700 nm": 7.4, "700 to 1350 nm": 2.1}, "mean_interband_ε2_from_800_to_2500_nm": 4.3}, "structure": {"origin_choice": 2, "cell": {"a": 5.739, "c": 4.095}, "sites": [["Au", "4d", 0, 0, 0], ["S", "2c", 0.25, 0.25, 0.3104]], "relaxed_in": "r²SCAN+rVV10", "starting_structure": "a guess, made by putting other elements into another crystal's structure, and relaxing or resizing it with learned potentials"}, "ground_state": {"method": "r²SCAN+rVV10", "program": "dft", "energy_above_hull_meV_per_atom": 124, "magnetic_order": "none"}, "notes_on_the_results": {"notes": ["In this method it is a semimetal, whose few free carriers depend on how the Fermi level is smeared. Their plasma energy comes out about 0.2 eV (0.3 across c and 0.1 along c), which is too rough to count as a value, and the plasmon gets none either.", "Up to 8 eV, the mean ε₂ of the transitions between bands has local peaks of 8.8 at 1.9 eV, 11 at 3.5 eV and 11 at 4.8 eV. It first reaches 1 at 0.63 eV.", "At 633 nm, by axis, ε is 8.4 + 12i across c and 9.6 + 0.06i along c. Depending on the polarisation, it reflects 39% across c and 26% along c, a contrast of 13 points.", "The absorption of a small sphere of it in water has no strong, clear peak between 0.5 and 5 eV, but rises to 43 μm² per μm³ by 5 eV. The sphere's plasmon needs ε₁ near −3.5 and a small ε₂.", "From 5.16 eV to 8 eV, the highest that is looked at, ε₁ is negative for one polarisation and positive for another. But to count as hyperbolic it has to be larger in size than ε₂ in both, and no such range is 0.05 eV wide. Within that stretch it comes nearest at 5.73 eV, where ε is −2.1 + 6.6i across c and 1.6 + 5.1i along c.", "The remaining notes are on the crystal's structure and ground state.", "The crystal's relaxation moved far from the starting structure.", "The crystal's relaxation began in space group P2_1/m with 6 atoms in the primitive cell, and ended within 0.03 Å of the higher symmetry of space group P4/nmm.", "Another structure of this formula, a measured one (COD 1510461) in space group Pn-3m, lies 97 meV per atom below the crystal.", "The ground state's bands, in r²SCAN+rVV10, touch or overlap only slightly, and that functional can close a real gap."]}, "run_times": {"this_property": ["r²SCAN+rVV10 single point with independent-particle optics (6 atoms, 432 k-points, 39 empty bands, k·p interpolation between the k-points): 11 min on 16 vCPUs (Intel Xeon)."]}}